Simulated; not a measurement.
{"formula": "Mg4ZnIn3", "space_group": "P4/mmm", "property": "plasma frequency and Fermi velocity", "method": {"name": "r²SCAN", "program": "The DFT code and BoltzTraP2 26.3.1", "known_error": "In our tests on 28 metals, its plasma frequencies missed the measured ones by 13% in the median and were mostly too high, most of all in the magnets Fe and FeSn, at 1.7 and 2.6 times the measured."}, "notes": ["BoltzTraP2 interpolated the bands from 5400 irreducible k-points. The sums over the Fermi surface are at 300 K, without spin–orbit coupling. The plasma frequency is Drude's, unscreened. All electrons are taken to have one mean free path λ, which isn't calculated. Correlations that make electrons heavier are left out."], "structure": {"cell": {"a": 3.174, "c": 17}, "sites": [["Mg", "2g", 0, 0, 0.1036], ["Mg", "2g", 0, 0, 0.3688], ["Zn", "1c", 0.5, 0.5, 0], ["In", "1d", 0.5, 0.5, 0.5], ["In", "2h", 0.5, 0.5, 0.2378]], "relaxed_in": "r²SCAN", "starting_structure": "a calculated one from the Alexandria database"}, "values": {"plasma_frequency_eV": 8.8, "rms_fermi_velocity_1e5_m_per_s": 13.5, "resistivity_times_mean_free_path_1e-16_ohm_m2": 8.93, "lowest_plasma_frequency_eV": 8.18, "highest_plasma_frequency_eV": 9.1, "resistivity_times_mean_free_path_along_best_axis_1e-16_ohm_m2": 8.54, "resistivity_times_mean_free_path_along_worst_axis_1e-16_ohm_m2": 9.82}, "ground_state": {"method": "r²SCAN", "program": "dft", "energy_above_hull_meV_per_atom": 29, "magnetic_order": "none"}, "notes_on_the_results": {"notes": ["The plasma frequency is 9.10 eV in the ab plane and 8.18 along c, with a root mean square of 8.80. On their own k-mesh, these sums have 0.35 states per eV and atom at the Fermi level.", "The resistivity times λ is 8.54 × 10⁻¹⁶ Ω m² in the ab plane and 9.82 along c, with a harmonic mean of 8.93."]}, "run_times": {"this_property": ["r²SCAN single point with band energies (8 atoms, 288 k-points, bands at 63 k-points): 9 s on 4 vCPUs (AMD EPYC).", "r²SCAN single point with band energies, 12 runs (8 atoms, 288 k-points): from 9 s (bands at 144 k-points) to 29 s (bands at 1,800 k-points) on 16 vCPUs (AMD EPYC), summing to 3.5 min.", "BoltzTraP2, band interpolation and Boltzmann transport, 5 runs (8 atoms): from 14 s (6 bands, 330 irreducible k-points) to 58 s (7 bands, 2,024 irreducible k-points) on 4 vCPUs (AMD EPYC), summing to 2.1 min.", "BoltzTraP2, band interpolation and Boltzmann transport (8 atoms, 7 bands, 5,400 irreducible k-points): 2.6 min on 32 vCPUs (AMD EPYC).", "Together these used 2.5 vCPU-hours."]}}